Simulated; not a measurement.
{"formula": "La2ScPd4Sb3", "space_group": "P-4m2", "property": "electric field gradients and quadrupole couplings", "method": {"name": "r²SCAN", "program": "our DFT code", "known_error": "In our tests on 74 crystals, 83 quadrupole couplings of various elements lay typically 10% from the measured ones, and within 25% four times in five, though small ones can be far off."}, "notes": ["The gradients are for atoms at rest. Vzz is the tensor's principal value of largest size. A coupling is the size of eQVzz/h, for the isotope's tabulated quadrupole moment Q (Stone, IAEA, INDC(NDS)-0833, 2021). A site's number counts its element's sites in the structure's order.", "Spin–orbit coupling is left out, which can move the gradients at and beside Sb. In our tests it moved some heavy elements' by next to nothing, and Bi's in Bi₂Se₃ by over half."], "caution": "Some of these results are doubtful; see the notes after them.", "structure": {"cell": {"a": 4.471, "c": 11.355}, "sites": [["La", "2g", 0, 0.5, 0.2741], ["Sc", "1a", 0, 0, 0], ["Pd", "1c", 0.5, 0.5, 0.5], ["Pd", "1d", 0, 0, 0.5], ["Pd", "2g", 0, 0.5, 0.8639], ["Sb", "1b", 0.5, 0.5, 0], ["Sb", "2g", 0, 0.5, 0.6331]], "relaxed_in": "r²SCAN", "starting_structure": "a calculated one from the Alexandria database"}, "values": {"sites": {"La": {"Vzz_1e21_V_per_m2": -5.38, "asymmetry": 0.96, "isotope": "139La", "quadrupole_coupling_size_MHz": 26.8, "highest_NQR_line_MHz": 5.18}, "Sc": {"Vzz_1e21_V_per_m2": 1.61, "asymmetry": 0.0, "isotope": "45Sc", "quadrupole_coupling_size_MHz": 8.54, "highest_NQR_line_MHz": 1.83}, "Pd1": {"Vzz_1e21_V_per_m2": -0.32, "asymmetry": 0.0, "isotope": "105Pd", "quadrupole_coupling_size_MHz": 5.11, "highest_NQR_line_MHz": 1.53}, "Pd2": {"Vzz_1e21_V_per_m2": -0.51, "asymmetry": 0.0, "isotope": "105Pd", "quadrupole_coupling_size_MHz": 8.19, "highest_NQR_line_MHz": 2.46}, "Pd3": {"Vzz_1e21_V_per_m2": 11.8, "asymmetry": 0.06, "isotope": "105Pd", "quadrupole_coupling_size_MHz": 188, "highest_NQR_line_MHz": 56.5}, "Sb1": {"Vzz_1e21_V_per_m2": 3.29, "asymmetry": 0.0, "Vzz_axis": "along c", "isotope": "121Sb", "quadrupole_coupling_size_MHz": 43.2, "highest_NQR_line_MHz": 13.0}, "Sb2": {"Vzz_1e21_V_per_m2": 5.84, "asymmetry": 0.78, "Vzz_axis": "along c (towards a neighbouring Pd)", "isotope": "121Sb", "quadrupole_coupling_size_MHz": 76.6, "highest_NQR_line_MHz": 21.0}}}, "ground_state": {"method": "r²SCAN", "program": "our DFT code", "energy_above_hull_meV_per_atom": 113, "magnetic_order": "none"}, "notes_on_the_results": {"notes": ["By Löwdin's projections, Sb1's p orbital along the axis of Vzz holds 1.26 electrons, and the two across it 1.30 each on average; Sb2's p orbital along the axis of Vzz holds 1.19 electrons, and the two across it 1.23 each on average. These counts move charge from anions to cations, so they compare only between sites with like neighbours, and to about 0.03 electron. In our tests an imbalance of under 0.2 electron followed the gradient poorly.", "The gradient at Pd1, Pd2 and Pd3 is what is left of large parts that cancel. In our repeats of gradients over 0.3 × 10²¹ V/m² that passed our other checks, our DFT code's and VASP's sizes differed by over a quarter at 3 of 36 sites of Pd and 12 of 55 of Pt.", "At La, Sc, Pd1, Pd2 and Pd3, a coarser mesh of k-points may change the gradient by up to a quarter, or by 0.04 × 10²¹ V/m² where it is small.", "Where the asymmetry is near 1, Vzz's sign and axis say little."]}, "run_times": {"this_property": ["Our DFT code, r²SCAN single point with electric field gradients (10 atoms, 1,620 k-points): 22 s on 16 vCPUs (AMD EPYC).", "Our DFT code, r²SCAN single point with electric field gradients (10 atoms, 784 k-points): 91 s on 4 vCPUs (Intel Xeon).", "Our DFT code, r²SCAN single point (10 atoms, 384 k-points): 56 s on 4 vCPUs (Intel Xeon).", "Together these used 16 vCPU-minutes."]}}